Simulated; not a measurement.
{"formula": "AcP3N6", "space_group": "Ibam", "property": "electric field gradients and quadrupole couplings", "method": {"name": "r²SCAN", "program": "dft", "known_error": "In our tests on 74 crystals, 83 quadrupole couplings of various elements lay typically 10% from the measured ones, and within 25% four times in five, though small ones can be far off."}, "notes": ["The gradients are for atoms at rest. Vzz is the tensor's principal value of largest size. A coupling is the size of eQVzz/h, for the isotope's tabulated quadrupole moment Q (Stone, IAEA, INDC(NDS)-0833, 2021). A site's number counts its element's sites in the structure's order.", "We haven't compared a gradient at Ac with measurement, so the known error doesn't cover it.", "The values leave out spin–orbit coupling.", "The remaining notes are on the crystal's structure and ground state.", "The gap in r²SCAN is typically 20 to 30% too narrow, by our tests."], "caution": "Some of these results are doubtful; see the notes after them.", "structure": {"cell": {"a": 6.945, "b": 9.472, "c": 8.795}, "sites": [["Ac", "4a", 0, 0, 0.25], ["P", "4b", 0.5, 0, 0.25], ["P", "8j", 0.1095, 0.3174, 0], ["N", "8j", 0.0513, 0.1624, 0], ["N", "16k", 0.1487, 0.4065, 0.1503]], "relaxed_in": "r²SCAN", "starting_structure": "a calculated one from the Alexandria database"}, "values": {"sites": {"Ac": {"Vzz_1e21_V_per_m2": -31.3, "asymmetry": 0.86}, "P1": {"Vzz_1e21_V_per_m2": 0.91, "asymmetry": 0.49}, "P2": {"Vzz_1e21_V_per_m2": 10.1, "asymmetry": 0.71}, "N1": {"Vzz_1e21_V_per_m2": -5.75, "asymmetry": 0.6, "Vzz_axis": "along c", "isotope": "14N", "quadrupole_coupling_size_MHz": 2.84, "highest_NQR_line_MHz": 2.55}, "N2": {"Vzz_1e21_V_per_m2": -5.99, "asymmetry": 0.93, "Vzz_axis": "at 88° to its shortest bond (to P)", "isotope": "14N", "quadrupole_coupling_size_MHz": 2.96, "highest_NQR_line_MHz": 2.91}}}, "ground_state": {"method": "r²SCAN", "program": "dft", "energy_above_hull_meV_per_atom": 192, "magnetic_order": "none"}, "notes_on_the_results": {"notes": ["By Löwdin's projections, N1's p orbital along the axis of Vzz holds 1.59 electrons, and the two across it 1.34 each on average; N2's p orbital along the axis of Vzz holds 1.68 electrons, and the two across it 1.41 each on average. These counts move charge from anions to cations, so they compare only between sites with like neighbours, and to about 0.03 electron. In our tests such counts followed large changes of a gradient, but not always those of about 10%.", "Where the asymmetry is near 1, Vzz's sign and axis say little."]}, "run_times": {"this_property": ["r²SCAN single point with electric field gradients (20 atoms, 144 k-points): 12 s on 4 vCPUs (AMD EPYC).", "r²SCAN single point (20 atoms, 144 k-points): 48 s on 4 vCPUs (Intel Xeon).", "Together these used 4.0 vCPU-minutes."]}}